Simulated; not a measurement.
{"formula": "CoInGa2O6", "space_group": "C2/c", "property": "effective masses", "method": {"name": "r²SCAN+U without spin–orbit coupling or phonons, as the bare bands' conductivity masses, averaged over each edge's carriers at 300 K", "program": "The DFT code and BoltzTraP2 26.3.1"}, "notes": ["A carrier's mass is the harmonic mean over directions.", "The distance to the next band is the least at one k-point, among the states within 0.1 eV of the edge.", "The masses are averaged over magnetic domains.", "Spin–orbit coupling on its heavy atoms can change the masses markedly.", "The moments are held in their order, which a real crystal may have lost at 300 K. Another order, even of nearly the same energy, can halve or double a heavy mass.", "Values are capped at 50 mₑ. A heavier mass is only rough, and the interpolation's noise can make it far too light.", "These masses can depend strongly on the U, and with the same U two codes differed by a quarter in one of our tests. Real carriers in such a crystal may hop as small polarons, which are left out.", "The remaining notes are on the crystal's structure and ground state.", "In our tests on oxides, the gap in r²SCAN with a U missed measured ones by 0.5 eV on average, and was about as often too wide as too narrow.", "r²SCAN+U can choose the wrong magnetic order, or give one to a crystal that really has none."], "caution": "Some of these results are doubtful; see the notes after them.", "values": {"electron_mass_mₑ": 24, "electron_masses_by_direction_mₑ": {"at 3° from [101]": 9.6, "at 23° from c": "over 50", "along b": "over 50"}, "electron_density_of_states_mass_mₑ": 17, "effective_density_of_conduction_states_at_300_K_per_cm3": 1.7e+21, "distance_to_the_next_conduction_band_of_its_spin_eV": 0.0, "hole_mass_mₑ": 3.9, "hole_masses_by_direction_mₑ": {"at 17° from the normal to the ab plane": 2.5, "along b": 4.6, "at 17° from a": 6.5}, "hole_density_of_states_mass_mₑ": 6.0, "effective_density_of_valence_states_at_300_K_per_cm3": 3.7e+20, "distance_to_the_next_valence_band_of_its_spin_eV": 0.01}, "structure": {"cell": {"a": 9.642, "b": 9.2, "c": 5.286, "beta": 100.14}, "sites": [["Co", "4e", 0, 0.2225, 0.25], ["In", "4e", 0, 0.5932, 0.25], ["Ga", "8f", 0.1867, 0.0895, 0.7958], ["O", "8f", 0.1072, 0.2377, 0.5863], ["O", "8f", 0.1171, 0.4059, 0.1358], ["O", "8f", 0.1358, 0.0814, 0.1183]], "relaxed_in": "r²SCAN+U (U = 2.3 eV on Co)", "starting_structure": "a calculated one from the Alexandria database"}, "ground_state": {"method": "r²SCAN+U", "program": "dft", "energy_above_hull_meV_per_atom": 75, "magnetic_order": "antiferromagnetic", "kind_of_order_is_decided_in_this_method": false}, "notes_on_the_results": {"notes": ["Electrons: 9.59 mₑ at 3° from [101], 60 at 23° from c and 150 along b, with a harmonic mean of 23.5. Their density-of-states mass, with all bands and valleys, is 16.7 mₑ. At the edge's own wavevector, the next band of its spin lies 0.10 eV higher. Among the states within 0.1 eV of the edge, that vertical distance falls to zero.", "The gap of these bands, 1.81 eV, is well under HSE06's, 3.17, but HSE06 can overstate the gaps of such compounds, so either may be the nearer.", "The magnetic cell is twice as large as the crystal's primitive cell. That folds the bands, so the next band can be the same one, brought from another wavevector."], "on_the_method": {"known_error": "We have no test on magnets or on bands as narrow as its electrons' and holes', whose masses depend strongly on the functional and the U, and whose real carriers often hop as small polarons."}}, "run_times": {"this_property": ["r²SCAN+U single point with band energies, 8 runs (40 atoms, 96 k-points, spin-polarised): from 40 s (bands at 1 k-point) to 3.2 min (bands at 293 k-points) on 16 vCPUs (AMD EPYC), summing to 18 min.", "BoltzTraP2, band interpolation and Boltzmann transport (40 atoms, 24 bands, 579 irreducible k-points): 15 s on 4 vCPUs (AMD EPYC).", "Together these used 4.9 vCPU-hours."]}}